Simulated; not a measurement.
{"material": "amorphous SiO₂/largely crystalline HfO₂ with an oxide layer of 75% Mg and 25% Ta", "family": "dipole layers between amorphous silica and largely crystalline hafnia", "design": {"dopant": "Mg", "codopant": "Ta", "share": 25}, "added_cations_1e14_per_cm2": {"Mg": 5.44, "Ta": 1.81}, "method": "Learned potentials made this structure. NEP89 quenched the two films, and PET-MAD relaxed them, and then, with every mass set to 25 u, melted the middle of the stack at 5000 K, held it at 3200 K for 4.5 ps, cooled it to 1400 K in 9 ps and then to 100 K, and relaxed it. r²SCAN at 500 eV (PAW, Γ point, dipole correction) then relaxed it for up to 12 steps, towards 0.12 eV/Å. Atoms tagged 0 stayed where the potentials put them, and those tagged 2 moved as one body. The undoped stacks' and crystalline oxides' values were calculated beforehand in the DFT code, with the same PAW files. A threshold shift is the vacuum step of a blank, which is the same stack with a layer of HfO₂, less this stack's.", "check_against_measurements": "This method missed its check: for six elements, differences between mean shifts were 0.32 V off, where 0.25 was allowed and predicting no change gives 0.44. That supports a large change's direction, and not its size. The other quantities are unchecked.", "limits": "There is no silicon channel, gate metal or fixed charge, and the layer was put at the interface by hand. The potentials have no explicit long-range electrostatics. PET-MAD's energies favour large dipoles more than r²SCAN's do, so it probably exaggerates differences between layers. The slab's free faces can set its gap. The melt's height is fixed by an assumed volume for each oxide, which the added thickness mostly repeats.", "note": "This is one small glass. Its step scatters from glass to glass by 0.6 to 1.2 V, depending on the layer, so only the mean of many is a prediction. A state's shares are as the DFT code divides it among the atoms, and another division would give other shares.", "zero_of_the_shifts": "The blank only adds HfO₂ to HfO₂, which should shift nothing, yet its vacuum step lies 0.26 ± 0.05 V from that of the stack with no layer, for an unknown cause. So the zero of these shifts is unsure by about that much, and those from the blank were mostly more negative than the measured ones.", "threshold_shift_of_all_cells_V": {"mean": -0.267, "standard_error": 0.081, "cells": 128, "mean_from_the_stack_with_no_layer": -0.003}, "r2SCAN": {"vacuum_step_hafnia_less_silica_eV": -0.541, "slab_gap_eV": 3.989, "highest_filled_state_shares": {"O": 0.96, "Si": 0.0, "Hf": 0.04, "Ta": 0.0, "Mg": 0.0}, "lowest_empty_state_shares": {"O": 0.34, "Si": 0.02, "Hf": 0.07, "Ta": 0.54, "Mg": 0.02}, "threshold_shift_V": -1.077, "largest_force_left_eV_per_angstrom": 0.045, "dopants": {"Mg": {"effective_coordination_number": 4.15, "oxygen_bond_angstrom": 2.013, "share_of_its_oxygens_on_Si": 0.43, "share_of_its_oxygens_on_Hf": 0.57}, "Ta": {"effective_coordination_number": 4.4, "oxygen_bond_angstrom": 1.912, "share_of_its_oxygens_on_Si": 0.4, "share_of_its_oxygens_on_Hf": 0.3}}, "Si_O_Si_bridges": 40, "oxygens_on_one_Si": 16, "O_O_bonds": 0}, "structure_from_the_learned_potentials": {"cell_angstrom": [10.5, 10.5, 28.0], "elements": "O O O O Si O Si O O O O O Si O O Si Si Si O Si Si O O O Si O Si O O Si O O O Si O O O O O Si Si O O Si O O O O O Si Si O O O O O O Si Si O Si O O O Si Si O O Si O O Si O O Hf Hf O O O O O O O O O Hf Hf O Hf O Hf Hf Hf Hf O O Hf O Hf O O O O O O O O Hf Hf O Hf Hf Hf O O O Hf O O O O O O Hf O Hf O O O O O O Hf Hf O O O Hf O O O O Hf Hf O Ta Mg O Ta Mg O O Mg O O Mg O O O Mg O Mg O", "tags": "1011000011011110101110010000111011011111000100010111010000001110010100101121121211222112121112222122121112122222112222212112111112122121111222121111111111111111111", "positions_angstrom": [[3.139, 6.504, 10.431], [8.443, 6.073, 7.599], [5.634, 6.428, 9.755], [5.065, 10.009, 11.753], [9.724, 2.888, 8.081], [2.887, 0.908, 7.785], [4.263, 3.494, 6.753], [10.034, 6.24, 5.589], [0.565, 8.579, 10.039], [0.394, 3.801, 14.204], [4.219, 4.968, 6.086], [0.89, 6.259, 11.568], [3.566, 1.788, 8.987], [5.15, 4.049, 10.887], [2.776, 4.386, 11.99], [7.697, 0.242, 5.61], [9.378, 3.376, 13.847], [8.454, 5.959, 5.966], [7.245, 1.496, 11.567], [1.585, 3.898, 15.32], [5.353, 5.132, 16.35], [3.634, 6.554, 7.948], [2.22, 6.694, 5.783], [9.311, 2.823, 12.283], [1.938, 1.7, 6.698], [7.77, 4.581, 5.376], [6.352, 8.117, 5.87], [4.83, 7.526, 5.726], [9.332, 6.532, 10.065], [5.206, 9.93, 10.123], [7.529, 4.701, 9.733], [3.028, 2.708, 5.997], [8.916, 8.864, 8.719], [8.822, 5.425, 9.032], [8.655, 2.882, 6.893], [9.186, 2.08, 9.522], [4.176, 2.094, 12.377], [6.896, 4.646, 16.49], [2.84, 2.397, 10.307], [8.875, 1.721, 11.137], [7.491, 9.409, 8.253], [9.236, 10.458, 5.167], [0.541, 7.594, 7.684], [10.366, 7.378, 10.971], [6.641, 9.567, 5.138], [3.904, 3.24, 8.345], [10.012, 4.357, 8.715], [6.722, 9.732, 9.632], [6.643, 8.289, 7.453], [4.2, 7.064, 9.376], [6.287, 5.241, 10.661], [4.278, 8.685, 9.6], [7.672, 0.173, 7.244], [3.092, 6.831, 12.976], [0.144, 10.117, 7.451], [0.609, 8.67, 5.283], [5.844, 3.1, 6.582], [0.024, 8.908, 8.532], [0.727, 7.261, 6.084], [7.322, 1.73, 5.058], [2.45, 5.959, 11.77], [8.468, 4.726, 13.913], [9.637, 0.33, 11.51], [1.306, 0.767, 5.526], [0.179, 10.134, 5.821], [3.777, 3.274, 11.351], [0.671, 2.4, 7.499], [6.784, 5.753, 12.113], [3.73, 6.478, 6.35], [7.495, 7.1, 5.324], [4.765, 0.845, 9.481], [7.357, 3.101, 5.964], [10.166, 5.536, 19.276], [2.162, 5.181, 18.766], [7.47, 7.187, 22.514], [0.477, 3.691, 18.658], [4.735, 8.316, 14.338], [8.618, 1.938, 22.942], [3.842, 0.193, 17.529], [8.944, 3.689, 21.129], [6.165, 9.497, 16.626], [10.089, 8.828, 19.371], [3.367, 5.434, 22.939], [0.97, 3.685, 20.936], [0.931, 8.937, 22.894], [2.338, 0.149, 18.87], [3.668, 3.759, 18.837], [8.619, 8.936, 22.942], [3.456, 6.79, 14.975], [6.218, 3.69, 20.929], [7.878, 9.166, 15.42], [4.318, 9.65, 15.774], [1.123, 7.048, 18.868], [7.47, 3.688, 22.515], [3.373, 8.941, 22.938], [6.177, 8.939, 22.883], [4.809, 8.94, 21.409], [7.582, 6.948, 18.186], [10.061, 8.938, 21.42], [3.372, 1.938, 22.938], [0.045, 7.137, 17.109], [3.689, 3.688, 21.121], [6.115, 2.634, 13.999], [9.087, 4.059, 17.517], [2.338, 8.646, 18.924], [3.694, 7.188, 21.129], [5.967, 1.789, 16.695], [4.809, 1.94, 21.408], [7.473, 0.186, 22.515], [0.928, 1.939, 22.897], [10.061, 1.939, 21.421], [2.223, 3.686, 22.519], [5.836, 0.503, 18.355], [8.977, 9.658, 16.926], [8.942, 7.191, 21.124], [6.172, 5.439, 22.886], [2.223, 7.188, 22.519], [6.22, 7.186, 20.927], [0.972, 7.191, 20.935], [4.886, 5.44, 19.323], [3.692, 0.19, 21.122], [8.756, 2.396, 15.034], [4.895, 6.62, 16.888], [2.227, 0.187, 22.52], [4.275, 0.604, 14.438], [5.76, 7.182, 18.784], [7.799, 1.176, 18.222], [10.12, 1.938, 19.299], [4.872, 2.01, 19.287], [0.925, 5.442, 22.887], [2.585, 8.477, 15.82], [8.615, 5.44, 22.938], [4.806, 5.437, 21.411], [7.779, 2.696, 16.719], [6.177, 1.941, 22.882], [5.26, 9.053, 19.219], [2.254, 2.343, 18.904], [8.818, 6.059, 17.024], [8.139, 7.176, 15.268], [8.945, 0.188, 21.129], [0.971, 0.187, 20.939], [6.22, 0.187, 20.929], [9.553, 0.075, 18.608], [10.057, 5.441, 21.414], [5.008, 5.284, 14.762], [5.998, 1.08, 12.959], [3.734, 8.754, 12.644], [9.585, 7.964, 12.256], [0.169, 9.976, 12.931], [6.492, 4.533, 13.644], [1.032, 3.535, 16.779], [2.788, 2.913, 14.887], [8.456, 6.573, 13.238], [2.089, 5.448, 15.335], [7.022, 10.38, 13.957], [4.574, 2.45, 15.491], [1.848, 9.307, 12.545], [9.887, 9.325, 14.565], [0.827, 1.007, 13.643], [0.524, 8.98, 16.263], [4.398, 3.961, 16.96], [2.66, 1.519, 13.577], [0.842, 0.064, 17.608]]}, "structure_after_r2SCAN": {"cell_angstrom": [10.5, 10.5, 28.0], "elements": "O O O O Si O Si O O O O O Si O O Si Si Si O Si Si O O O Si O Si O O Si O O O Si O O O O O Si Si O O Si O O O O O Si Si O O O O O O Si Si O Si O O O Si Si O O Si O O Si O O Hf Hf O O O O O O O O O Hf Hf O Hf O Hf Hf Hf Hf O O Hf O Hf O O O O O O O O Hf Hf O Hf Hf Hf O O O Hf O O O O O O Hf O Hf O O O O O O Hf Hf O O O Hf O O O O Hf Hf O Ta Mg O Ta Mg O O Mg O O Mg O O O Mg O Mg O", "tags": "1011000011011110101110010000111011011111000100010111010000001110010100101121121211222112121112222122121112122222112222212112111112122121111222121111111111111111111", "positions_angstrom": [[3.151, 6.506, 10.358], [8.443, 6.073, 7.599], [5.674, 6.502, 9.682], [5.137, 10.08, 11.697], [9.724, 2.888, 8.081], [2.887, 0.908, 7.785], [4.263, 3.494, 6.753], [10.034, 6.24, 5.589], [0.61, 8.603, 10.019], [0.578, 3.901, 13.951], [4.219, 4.968, 6.086], [0.946, 6.302, 11.573], [3.562, 1.794, 8.983], [5.185, 4.126, 10.798], [2.843, 4.434, 11.953], [7.697, 0.242, 5.61], [9.553, 3.464, 13.657], [8.454, 5.959, 5.966], [7.312, 1.546, 11.437], [1.774, 3.99, 15.06], [5.607, 5.287, 16.145], [3.634, 6.554, 7.948], [2.22, 6.694, 5.783], [9.418, 2.869, 12.12], [1.938, 1.7, 6.698], [7.77, 4.581, 5.376], [6.352, 8.117, 5.87], [4.83, 7.526, 5.726], [9.389, 6.538, 10.049], [5.228, 9.971, 10.083], [7.545, 4.719, 9.688], [3.028, 2.708, 5.997], [8.916, 8.852, 8.711], [8.848, 5.437, 9.025], [8.655, 2.882, 6.893], [9.193, 2.061, 9.438], [4.307, 2.145, 12.261], [7.136, 4.809, 16.334], [2.852, 2.42, 10.301], [8.926, 1.742, 11.044], [7.491, 9.409, 8.253], [9.236, 10.458, 5.167], [0.541, 7.594, 7.684], [10.42, 7.395, 10.947], [6.641, 9.567, 5.138], [3.904, 3.24, 8.345], [10.012, 4.357, 8.715], [6.743, 9.745, 9.624], [6.643, 8.289, 7.453], [4.219, 7.102, 9.346], [6.318, 5.313, 10.588], [4.284, 8.724, 9.586], [7.672, 0.173, 7.244], [3.223, 6.923, 12.856], [0.144, 10.117, 7.451], [0.609, 8.67, 5.283], [5.844, 3.1, 6.582], [0.024, 8.908, 8.532], [0.727, 7.261, 6.084], [7.322, 1.73, 5.058], [2.513, 6.005, 11.733], [8.624, 4.798, 13.705], [9.696, 0.352, 11.374], [1.306, 0.767, 5.526], [0.179, 10.134, 5.821], [3.836, 3.334, 11.29], [0.671, 2.4, 7.499], [6.845, 5.856, 12.006], [3.73, 6.478, 6.35], [7.495, 7.1, 5.324], [4.792, 0.872, 9.423], [7.357, 3.101, 5.964], [10.383, 5.814, 18.953], [2.399, 5.421, 18.481], [7.747, 7.447, 22.234], [0.724, 3.914, 18.392], [4.926, 8.402, 14.159], [8.894, 2.198, 22.661], [4.084, 0.43, 17.272], [9.221, 3.949, 20.848], [6.395, 9.571, 16.484], [10.36, 9.071, 19.097], [3.644, 5.694, 22.659], [1.247, 3.945, 20.656], [1.208, 9.197, 22.614], [2.579, 0.42, 18.609], [3.914, 4.003, 18.605], [8.896, 9.196, 22.662], [3.667, 6.884, 14.837], [6.495, 3.95, 20.649], [8.094, 9.275, 15.273], [4.552, 9.72, 15.627], [1.418, 7.298, 18.592], [7.747, 3.948, 22.235], [3.65, 9.201, 22.658], [6.454, 9.199, 22.603], [5.086, 9.2, 21.128], [7.832, 7.162, 18.017], [10.338, 9.198, 21.139], [3.649, 2.198, 22.658], [0.308, 7.37, 16.867], [3.966, 3.948, 20.841], [6.266, 2.714, 13.853], [9.342, 4.22, 17.315], [2.588, 8.906, 18.674], [3.97, 7.448, 20.848], [6.214, 1.941, 16.475], [5.086, 2.2, 21.128], [7.75, 0.446, 22.235], [1.205, 2.199, 22.616], [10.338, 2.199, 21.14], [2.5, 3.946, 22.238], [6.078, 0.716, 18.148], [9.193, 9.878, 16.72], [9.219, 7.451, 20.843], [6.449, 5.698, 22.606], [2.5, 7.448, 22.239], [6.496, 7.446, 20.647], [1.248, 7.45, 20.655], [5.136, 5.687, 19.05], [3.969, 0.45, 20.842], [8.972, 2.5, 14.868], [5.13, 6.784, 16.652], [2.504, 0.447, 22.24], [4.458, 0.676, 14.299], [6.001, 7.434, 18.515], [8.033, 1.388, 18.046], [10.388, 2.172, 19.034], [5.116, 2.253, 19.022], [1.202, 5.702, 22.607], [2.821, 8.573, 15.696], [8.892, 5.7, 22.658], [5.083, 5.697, 21.13], [8.007, 2.871, 16.54], [6.454, 2.2, 22.602], [5.474, 9.294, 18.983], [2.502, 2.586, 18.653], [9.122, 6.233, 16.951], [8.367, 7.296, 15.154], [9.222, 0.448, 20.849], [1.248, 0.447, 20.659], [6.497, 0.447, 20.649], [9.807, 0.31, 18.361], [10.334, 5.701, 21.134], [5.242, 5.414, 14.565], [6.103, 1.139, 12.868], [3.854, 8.809, 12.527], [9.647, 8.04, 12.193], [0.314, 10.071, 12.761], [6.66, 4.576, 13.473], [1.233, 3.668, 16.528], [2.959, 2.964, 14.682], [8.532, 6.669, 13.165], [2.294, 5.529, 15.073], [7.184, 10.461, 13.833], [4.733, 2.548, 15.354], [2.017, 9.435, 12.416], [10.096, 9.448, 14.403], [0.931, 1.139, 13.417], [0.75, 9.189, 16.069], [4.625, 4.125, 16.728], [2.802, 1.519, 13.435], [1.088, 0.307, 17.342]]}, "run_times": ["melt and quench of 2 cells with the learned potential PET-MAD, 64 runs (163 atoms): 2,509 to 5,820 s each on 4 vCPUs (AMD EPYC, Intel Xeon).", "r²SCAN relaxation, 128 runs (163 atoms): 96 to 949 s each on 16 vCPUs (AMD EPYC, Intel Xeon).", "HSE06 single point, 4 runs (163 atoms): 372 to 1,101 s each on 16 vCPUs (AMD EPYC, Intel Xeon)."]}